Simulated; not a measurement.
{"formula": "Ca6Pd5Zn", "space_group": "Immm", "property": "optical response and colour of a metal", "method": {"name": "r²SCAN", "program": "dft", "known_error": "In our tests on 21 metals, its reflectance near 633 nm missed the measured one by 4 percentage points in the median, but by 19 to 28 in copper, TiN and AuAl₂, and in an earlier test by 38 in VN."}, "notes": ["The spectrum is that of independent particles, without local fields or spin–orbit coupling. The free electrons' damping isn't calculated, but taken as 0.1 eV. The transitions between bands are smeared by 0.1 eV, and their lifetimes, which would smooth peaks and dips, are left out.", "A reflectance is a flat surface's at normal incidence, and the colour is that of its mirror reflection in daylight. They and ε are means over polarisations. The film is free-standing and has that mean ε, and the sunlight is AM1.5G. The sphere is far smaller than the wavelength, and a value for a range is a mean over photon energy.", "The lowest plasmon is taken as the first energy at which ε₁ rises through zero with an ε₂ under 2, or under 5 if that zero is sharp. The strongest peak of energy loss can lie far higher. Over 8 eV ε₁ often grazes zero, so the plasmon can be many eV wide, and another zero could have counted. Its energy hasn't been tested against measurement."], "structure": {"cell": {"a": 4.974, "b": 7.108, "c": 14.921}, "sites": [["Ca", "4g", 0, 0.2407, 0], ["Ca", "8l", 0, 0.2546, 0.3301], ["Pd", "2b", 0, 0.5, 0.5], ["Pd", "4i", 0, 0, 0.1675], ["Pd", "4j", 0.5, 0, 0.3386], ["Zn", "2c", 0.5, 0.5, 0]], "relaxed_in": "r²SCAN", "starting_structure": "a calculated one from the Alexandria database"}, "values": {"unscreened_plasma_energy_of_free_electrons_eV": 4.8, "least_unscreened_plasma_energy_over_polarisations_eV": 4.71, "polarisation_of_plasmon_and_onset": "none, as they are those of the mean ε", "lowest_plasmon_eV": 9.71, "interband_onset_eV": null, "reflectance_percent": {"450 nm": 52, "550 nm": 67, "633 nm": 74, "650 nm": 75}, "permittivity_at_633_nm": {"ε1": -11, "ε2": 7.8}, "interband_ε2": {"0.5 eV": 27, "0.75 eV": 40, "1 eV": 56, "1.25 eV": 29, "1.5 eV": 17, "2 eV": 7.2, "3 eV": 4.7, "5 eV": 4.0}, "plasmonic_quality_−ε1/ε2_at_633_nm": 1.4, "colour_CIELAB": {"L*": 86, "a*": 0, "b*": 13, "C*": 13}, "sunlight_absorbed_by_an_opaque_piece_percent": 30, "daylight_through_a_10_nm_film_percent": 47, "width_of_hyperbolic_range_eV": 0.0, "absorption_of_a_small_sphere_in_water_um2_per_um3": {"400 to 700 nm": 40, "700 to 1350 nm": 3.6}, "mean_interband_ε2_from_800_to_2500_nm": 36}, "ground_state": {"method": "r²SCAN", "program": "dft", "energy_above_hull_meV_per_atom": 73, "magnetic_order": "none"}, "notes_on_the_results": {"notes": ["The free electrons' plasma energy is 4.80 eV (4.7 along a, 4.9 along b and 4.7 along c). The mean ε₁ first rises through zero at 4.30 eV, but with an ε₂ of 3.3 that is too damped to count as a plasmon. With such a loss a zero counts only if its width is under a fifth of its energy, and this one's width is 3.24 eV. The lowest zero that is sharp, or has little loss, is the plasmon at 9.71 eV.", "Up to 8 eV, the mean ε₂ of the transitions between bands has local peaks of 56 at 1.0 eV and 5.4 at 5.9 eV. It is already over 1 at 0.3 eV, the lowest energy that is looked at, so no onset is given. A clear window, in which it stays under 1 just above the plasmon, is looked for only where the plasmon lies under 5 eV.", "At 633 nm, depending on the polarisation, it reflects 71% along a, 77% along b and 73% along c, a contrast of 6 points.", "Between 0.5 and 5 eV, a small sphere of it in water absorbs with its most prominent peak at 3.60 eV, where its cross-section for each volume is 75 μm² per μm³ and ε is −1.4 + 3.7i. The sphere's plasmon needs ε₁ near −3.5 and a small ε₂.", "From 4.21 eV to 4.35 eV, ε₁ is negative for one polarisation and positive for another, and that is the widest of several such stretches. But to count as hyperbolic it has to be larger in size than ε₂ in both, and no such range is 0.05 eV wide. Within that stretch it comes nearest at 4.29 eV, where ε is −0.16 + 3.3i along a, 0.16 + 3.2i along b and −0.03 + 3.3i along c."]}, "run_times": {"this_property": ["r²SCAN single point with independent-particle optics (12 atoms, 240 k-points, 120-point k-mesh for the optics, 213 bands, k·p interpolation between the k-points): 91 s on 4 vCPUs (AMD EPYC)."]}}